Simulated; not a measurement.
{"formula": "ZrAu2Zn3", "space_group": "P6/mmm", "property": "electric field gradients and quadrupole couplings", "method": {"name": "r²SCAN", "program": "dft", "known_error": "These runs use's own PAW data, which differ from the ground state's."}, "notes": ["The gradients are for atoms at rest. Vzz is the tensor's principal value of largest size. A coupling is the size of eQVzz/h, for the isotope's tabulated quadrupole moment Q (Stone, IAEA, INDC(NDS)-0833, 2021).", "Spin–orbit coupling is left out, which can move the gradients at and beside Au. In our tests it moved some heavy elements' by next to nothing, and Bi's in Bi₂Se₃ by over half."], "caution": "Some of these results are doubtful; see the notes after them.", "structure": {"cell": {"a": 5.136, "c": 4.42}, "sites": [["Zr", "1a", 0, 0, 0], ["Au", "2c", "1/3", "2/3", 0], ["Zn", "3g", 0.5, 0, 0.5]], "relaxed_in": "r²SCAN", "starting_structure": "a calculated one from the Alexandria database"}, "values": {"sites": {"Zr": {"Vzz_1e21_V_per_m2": 7.96, "asymmetry": 0.0, "isotope": "91Zr", "quadrupole_coupling_size_MHz": 33.9, "highest_NQR_line_MHz": 10.2}, "Au": {"Vzz_1e21_V_per_m2": -10.4, "asymmetry": 0.0, "Vzz_axis": "along c", "isotope": "197Au", "quadrupole_coupling_size_MHz": 138, "highest_NQR_line_MHz": 69.0}, "Zn": {"Vzz_1e21_V_per_m2": 2.99, "asymmetry": 0.73, "isotope": "67Zn", "quadrupole_coupling_size_MHz": 8.81, "highest_NQR_line_MHz": 2.44}}}, "ground_state": {"method": "r²SCAN", "program": "dft", "energy_above_hull_meV_per_atom": 35, "magnetic_order": "none"}, "notes_on_the_results": {"notes": ["By Löwdin's projections in the DFT code, Au's d orbitals hold 9.66 electrons, and dxy + dx²−y² − (dxz + dyz)/2 − dz² is −0.05, with z along the axis of Vzz. These counts move charge from anions to cations, so they compare only between sites with like neighbours, and to about 0.03 electron. A positive imbalance makes Vzz more positive, but uneven p orbitals, which aren't counted, often outweigh it.", "The gradient at Au is less sure than the known error says. Those of linear gold(I) were 11 to 38% too small, and those of square-planar gold(III) up to 1.9 mm/s off, most of all where the measured one is near zero.", "At Zr and Zn, a coarser mesh of k-points may change the gradient by up to a quarter, or by 0.04 × 10²¹ V/m² where it is small."]}, "run_times": {"this_property": ["r²SCAN single point with electric field gradients (6 atoms, 4,864 k-points): 37 s on 4 vCPUs (Intel Xeon).", "r²SCAN single point with electric field gradients on a coarser k-mesh as a check (6 atoms, 2,205 k-points): 14 s on 4 vCPUs (Intel Xeon).", "r²SCAN single point (6 atoms, 1,100 k-points): 15 s on 4 vCPUs (AMD EPYC).", "Together these used 4.4 vCPU-minutes."]}}